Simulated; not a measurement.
{"formula": "TaON", "space_group": "C2/m", "property": "point defect", "of": {"defect": "O vacancy", "site": ["O", "4i", 0.1403, 0, 0.5065]}, "method": {"name": "r²SCAN supercell at one k-point, searched from several starting structures in PBEsol, corrected for its size, and set against HSE06's band edges", "program": "VASP 6.6.1, with our DFT code for the band edges and the permittivity, and pydefect 0.10.1 for the correction", "known_error": "Seven anion vacancies' levels were 0.6 eV from measured ones on average; formation energies were 0.5 eV off for Schottky and Frenkel pairs, nearly all in halides, and a like calculation of neutral oxygen vacancies was 0.8 eV off."}, "notes": ["In such a compound of Ta, HSE06's gap may be too wide as well as too narrow, and the levels' depths err with it. The edges' error also passes into the formation energies of charged states, and of those with a shallow or localised carrier.", "The remaining notes are on the crystal's structure and ground state.", "A real form can lie above another if it is made at high pressure or temperature. DFT can also misrank two forms, as r²SCAN puts rutile above anatase, and hcp Co above bcc.", "The gap in r²SCAN is typically 20 to 30% too narrow, by our tests."], "caution": "Some of these results are doubtful; see the notes after them.", "values": {"host_band_gap_eV": 3.38, "stable_charges": null, "transition_levels": [{"charges": "+2/+1", "above_valence_band_eV": null, "below_conduction_band_eV": null}], "formation_energy_with_fermi_level_at_valence_band_top_eV": {"+2": -3.39, "+1": null}, "formation_energy_with_fermi_level_in_mid_gap_eV": -0.01, "growth_for_these_energies": {"favours_the_defect": "most", "chemical_potentials_from_elements_at_0_K_eV": {"O": -3.69}, "in_equilibrium_with": ["solid TaN from the Materials Project"]}, "opposite_growth": {"chemical_potentials_from_elements_at_0_K_eV": {"O": -3.64}, "in_equilibrium_with": ["N₂ gas at 1000 K and 1 bar", "solid Ta₃O₆N from the Materials Project"], "adds_to_formation_energy_eV": 0.06}}, "structure": {"cell": {"a": 13.063, "b": 3.857, "c": 6.722, "beta": 107.68}, "sites": [["Ta", "4i", 0.1023, 0, 0.2078], ["Ta", "4i", 0.1885, 0, 0.8049], ["O", "4i", 0.1403, 0, 0.5065], ["O", "4i", 0.3649, 0, 0.7892], ["N", "4i", 0.0543, 0, 0.863], ["N", "4i", 0.2586, 0, 0.1476]], "relaxed_in": "r²SCAN", "starting_structure": "a measured one from the Crystallography Open Database"}, "ground_state": {"method": "r²SCAN", "program": "our DFT code", "energy_above_hull_meV_per_atom": 42, "magnetic_order": "none"}, "notes_on_the_results": {"notes": ["Charges from +2 to 0 were calculated, in a supercell of 72 atoms whose images lie 9.7 Å apart. There, at one mean-value k-point, away from Γ, VASP relaxed seven defect structures with PBEsol, and then, with r²SCAN, the best at each charge that the defect held. A relaxation stops, often at its first step in the second functional, once it is predicted to gain under 4 meV more in the first or 8 meV in the second, and that gain is counted. One that runs out of steps may have up to 50 meV left. The size correction (after Kumagai and Oba) uses a static permittivity of 31 to 41 by axis. Of two sites it is on the one that is lowest at a charge of +2, by 0.92 eV in PBEsol. Its other charges were started only there, and on another site its levels may differ.", "Aligned by the mean electrostatic potential, HSE06's valence-band top lies 0.51 eV below r²SCAN's, and its conduction-band bottom 0.24 eV above r²SCAN's, whose gap is 2.63 eV with the supercell's settings. These values leave out spin–orbit coupling, which hardly changes the ground state's gap. Unless it is said below, a deep level stays put while those edges move, so its depth changes by that edge's shift.", "The level (+2/+1) isn't settled: at a charge of +1, the search for a trapped electron found only one that has at most a quarter of its orbital on any one atom, and whose depth this method can't give. Whatever that state's energy, the charges +2 and 0 cross 3.20 eV above the valence-band top and 0.17 eV below the conduction-band bottom.", "At a charge of +2, its 2 nearest Ta (at first 1.91 Å away) move about 0.35 Å outwards. At a charge of 0, its 2 nearest Ta (at first 1.91 Å away) move about 0.1 Å inwards.", "No run was made at a negative charge, since the search stops where PBEsol shows no level of the defect's own for more electrons, so such a state isn't ruled out.", "These further numbers aren't settled. At a charge of +1 the search for a trapped electron found one that is bound by 0.25 eV, but only 25% of it lies on its leading atom. The distortion that traps the electron costs 0.80 eV, so that its light would peak at 2.32 eV.", "With the Fermi level at the valence-band top, N on O's site and a distant vacancy of N together cost 1.2 eV less, so there this vacancy may turn into such a pair. A separate search, for the crystal's neutral vacancies, which our DFT code relaxed from a learned potential's guesses, found this defect lower, with a formation energy at the valence-band top of 2.39 eV at a charge of 0, though perhaps on another site. So a stable charge or a level may be missing or wrong here. Whether a charge more negative than +1 is stable isn't known, since that turns on an energy that this method can't give.", "These numbers aren't settled, and are only for information. The charges that came out stable are +2 and 0. With the Fermi level at the valence-band top, the formation energy came out at −0.07 eV or less at a charge of +1 and 3.02 eV at 0. A bound isn't a run's energy, but that of the next charge with a weakly bound carrier added. Counted from the valence-band top, the runs put the level (+2/0) at 3.20 eV.", "N₂ and O₂ are taken as no richer than at 1000 K and 1 bar, and all else is at 0 K. With the Fermi level less than 1.69 eV above the valence-band top its energy is below zero, so it would form until it had pushed the Fermi level back.", "The remaining notes are on the crystal's structure and ground state.", "The crystal lies 42 meV per atom above another structure of this formula, a measured one (COD 1525454) in space group P2_1/c."]}, "run_times": {"this_property": ["Our DFT code, r²SCAN single point (12 atoms, 72 k-points): 8 s on 4 vCPUs (AMD EPYC).", "Our DFT code, HSE06 single point with band energies (12 atoms, 72 k-points, bands at 7 k-points): 78 s on 16 vCPUs (AMD EPYC).", "Our DFT code, r²SCAN single point with band energies (12 atoms, 135 k-points, bands at 4 k-points): 10 s on 4 vCPUs (AMD EPYC).", "Our DFT code, r²SCAN DFPT Γ-point phonons, permittivity and Born charges with their ground state (12 atoms, 96 k-points, further k-points of its own for the field's response): 35 s on 16 vCPUs (AMD EPYC).", "pydefect, finite-size charge corrections, 9 runs: 2 to 4 s each on 4 vCPUs, summing to 24 s.", "Its runs, timed or not, include those on the perfect crystal, and any on an element, but not those behind its hull of competing phases."]}}